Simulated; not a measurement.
{"formula": "Y4Au2Zn", "space_group": "R-3m", "property": "optical response and colour of a metal", "method": {"name": "r²SCAN", "program": "dft", "known_error": "In our tests on 21 metals, its reflectance near 633 nm missed the measured one by 4 percentage points in the median, but by 19 to 28 in copper, TiN and AuAl₂, and in an earlier test by 38 in VN."}, "notes": ["The spectrum is that of independent particles, without local fields or spin–orbit coupling. The free electrons' damping isn't calculated, but taken as 0.1 eV. The transitions between bands are smeared by 0.1 eV, and their lifetimes, which would smooth peaks and dips, are left out.", "A reflectance is a flat surface's at normal incidence, and the colour is that of its mirror reflection in daylight. They and ε are means over polarisations. The film is free-standing and has that mean ε, and the sunlight is AM1.5G. The sphere is far smaller than the wavelength, and a value for a range is a mean over photon energy. The dip is the lowest clear local minimum from 390 to 750 nm, and its place is only rough.", "r²SCAN puts the filled d bands of Au too high, so any transitions from them begin too low, in a true metal by some tenths of an eV.", "The lowest plasmon is taken as the first energy at which ε₁ rises through zero with an ε₂ under 2, or under 5 if that zero is sharp. The strongest peak of energy loss can lie far higher. Over 8 eV ε₁ often grazes zero, so the plasmon can be many eV wide, and another zero could have counted. Its energy hasn't been tested against measurement."], "values": {"unscreened_plasma_energy_of_free_electrons_eV": 2.29, "least_unscreened_plasma_energy_over_polarisations_eV": 2.14, "polarisation_of_plasmon_and_onset": "none, as they are those of the mean ε", "lowest_plasmon_eV": 12.14, "interband_onset_eV": null, "reflectance_percent": {"450 nm": 31, "550 nm": 42, "633 nm": 52, "650 nm": 54}, "permittivity_at_633_nm": {"ε1": -4.1, "ε2": 9.2}, "dip_in_reflectance": {"wavelength_nm": 440, "reflectance_percent": 31}, "interband_ε2": {"0.5 eV": 86, "0.75 eV": 39, "1 eV": 31, "1.25 eV": 22, "1.5 eV": 15, "2 eV": 8.8, "3 eV": 8.1, "5 eV": 5.7}, "plasmonic_quality_−ε1/ε2_at_633_nm": 0.44, "colour_CIELAB": {"L*": 72, "a*": 4, "b*": 13, "C*": 13}, "sunlight_absorbed_by_an_opaque_piece_percent": 45, "daylight_through_a_10_nm_film_percent": 46, "width_of_hyperbolic_range_eV": 0.0, "absorption_of_a_small_sphere_in_water_um2_per_um3": {"400 to 700 nm": 26, "700 to 1350 nm": 7.5}, "mean_interband_ε2_from_800_to_2500_nm": 33}, "structure": {"cell": {"a": 5.01, "c": 24.524}, "sites": [["Y", "6c", 0, 0, 0.1258], ["Y", "6c", 0, 0, 0.3765], ["Au", "6c", 0, 0, 0.2492], ["Zn", "3a", 0, 0, 0]], "relaxed_in": "r²SCAN", "starting_structure": "a calculated one from the Alexandria database"}, "ground_state": {"method": "r²SCAN", "program": "dft", "energy_above_hull_meV_per_atom": 91, "magnetic_order": "none"}, "notes_on_the_results": {"notes": ["The free electrons' plasma energy is 2.29 eV (2.4 across c and 2.1 along c). The mean ε₁ first rises through zero at 0.11 eV, but with an ε₂ of 396 that is too damped to count as a plasmon. The lowest zero that is sharp, or has little loss, is the plasmon at 12.14 eV.", "Up to 8 eV, the mean ε₂ of the transitions between bands has a local peak of 8.9 at 4.5 eV. It is already over 1 at 0.3 eV, the lowest energy that is looked at, so no onset is given. A clear window, in which it stays under 1 just above the plasmon, is looked for only where the plasmon lies under 5 eV.", "At 633 nm, depending on the polarisation, it reflects 51% across c and 56% along c, a contrast of 5 points.", "Between 0.5 and 5 eV, a small sphere of it in water absorbs with its most prominent peak at 4.80 eV, where its cross-section for each volume is 69 μm² per μm³ and ε is −1.2 + 5.6i for the polarisation that absorbs most. The sphere's plasmon needs ε₁ near −3.5 and a small ε₂.", "From 2.46 eV to 2.58 eV, ε₁ is negative for one polarisation and positive for another, and that is the widest of several such stretches. But to count as hyperbolic it has to be larger in size than ε₂ in both, and no such range is 0.05 eV wide. Within that stretch it comes nearest at 2.55 eV, where ε is 0.45 + 7.6i across c and −0.39 + 6.1i along c."]}, "run_times": {"this_property": ["r²SCAN single point with independent-particle optics (7 atoms, 392 k-points, 118 bands, k·p interpolation between the k-points): 82 s on 4 vCPUs (Intel Xeon)."]}}